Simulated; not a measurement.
{"formula": "Ag2CuPO4", "space_group": "P1", "property": "band gap under pressure", "method": {"name": "r²SCAN, from cells of slightly less and more volume with the shape and atoms relaxed, at 0 K", "program": "dft", "known_error": "In our tests of r²SCAN on nine mostly stiff crystals without moments, the gap's dE/d ln V was on average 1.0 eV from the measured one and its dE/dP 7 meV per GPa, though a soft crystal's error per GPa can be many times that."}, "notes": ["The remaining notes are on the crystal's structure and ground state.", "r²SCAN binds monovalent Cu in oxides too weakly against divalent Cu and the metal, by about 0.1 eV for each Cu atom in our test against measurement. So it makes Cu₂O unstable against CuO and Cu, though the real one is stable.", "r²SCAN puts Cu's and Ag's filled d levels too high, so such a compound's gap is typically 0.8 to 1.5 eV too narrow, and can close."], "caution": "Some of these results are doubtful; see the notes after them.", "structure": {"cell": {"a": 4.943, "b": 4.941, "c": 5.217, "alpha": 63.92, "beta": 63.77, "gamma": 84.57}, "sites": [["Ag", "1a", 0, 0, 0], ["Ag", "1a", 0.2493, 0.817, 0.4754], ["Cu", "1a", 0.3914, 0.6081, 0.032], ["P", "1a", 0.6972, 0.2441, 0.5153], ["O", "1a", 0.0062, 0.4254, 0.3734], ["O", "1a", 0.4409, 0.3694, 0.7192], ["O", "1a", 0.6313, 0.2416, 0.2531], ["O", "1a", 0.7284, 0.9109, 0.7309]], "relaxed_in": "r²SCAN", "starting_structure": "a calculated one from the Alexandria database"}, "values": {"gap_slope_with_pressure_meV_per_GPa": null, "gap_slope_with_log_volume_eV": null, "least_direct_gap_slope_with_log_volume_eV": 1.45, "hydrostatic_bulk_modulus_GPa": 74.2}, "ground_state": {"method": "r²SCAN", "program": "dft", "energy_above_hull_meV_per_atom": 67, "band_gap_eV": 0.68, "magnetic_order": "none"}, "notes_on_the_results": {"notes": ["With 2% less and more volume (steps of 0.02 in ln V), and the shape and atoms relaxed, the pressure changes by +1.59 and −1.37 GPa, which is a bulk modulus of 74.2 GPa. Each 1% of volume changes a by 0.23%, b by 0.24% and c by 0.63%, and the angles too.", "The r²SCAN gap changes by −36 meV when squeezed and by +48 meV when stretched. Those make no single slope. The squeezed side alone gives a dE/d ln V of 1.81 eV and the stretched side 2.40, and neither counts as a result.", "The least direct gap changes by −26 meV when squeezed and by +32 meV when stretched, so its dE/d ln V is 1.45 eV and its dE/dP is −19.5 meV per GPa."]}, "run_times": {"this_property": ["r²SCAN relaxation in a fixed cell, 11 runs (8 atoms, 392 k-points): from 19 s (3 steps) to 45 s (6 steps) on 16 vCPUs, summing to 4.8 min.", "r²SCAN single point with band energies (8 atoms, 240 k-points, bands at 127 k-points): 17 s on 4 vCPUs (AMD EPYC).", "r²SCAN single point with band energies, 2 runs (8 atoms, 240 k-points, bands at 127 k-points): 8 to 10 s each on 16 vCPUs (AMD EPYC).", "Together these used 82 vCPU-minutes."]}}